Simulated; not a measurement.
{"fragment": "Al(CH3)I2", "formula": "AlCH3I2", "face": "Al₃Ta(110)", "about": "Part of a network of reactions for the thermal atomic layer deposition of Al3Ta on itself. The slab was cut from the crystal at rev-vdW-DF2's lattice (a = 3.846, c = 8.550 Å), and is 8.1 Å thick, with its lowest 57% of atoms held and Al outermost. In rev-vdW-DF2 it had the lowest surface energy of 23 endings of 9 low-index faces that aren't polar, each in its smallest cell, at chemical potentials midway between those of the film's equilibria with its two neighbouring solids. In rev-vdW-DF2's tests of this slab with Cl, CO and an adatom, a finer k-mesh than the energies' moved an energy of adsorption by up to 0.01 eV (0.7%), a wider cell (where the site was the same) by 0.01 eV (0.6%), and more held layers by 0.04 eV (2.3%), where the percentages are of those energies' mean size.", "method": "Plane-wave PAW DFT. rev-vdW-DF2 made the structures and vibrations, from starts that learned potentials proposed, and r²SCAN+rVV10, optB88-vdW and RPBE are single points on those structures. optB88-vdW is close kin to rev-vdW-DF2, so their agreement shows little, and RPBE has no dispersion, so it binds large fragments too weakly. A star marks what is adsorbed. Each fragment is alone in its cell on a clean face, where a film that grows is crowded and rough. Energies are electronic, with no zero-point energy unless they say so. The slab is Al66Ta18, with its lowest 48 atoms held, in a cell of 1.40 nm² by 25 Å, with a dipole correction. Its k-mesh is 2×2 shifted for structures and 3×3 for energies, which are extrapolated from a Gaussian smearing of 0.2 eV. Each energy had a search for lower electronic states. rev-vdW-DF2's also tested for a magnet, and the other methods have spin only where it found one. Free molecules and solids were relaxed in rev-vdW-DF2 too, in cells and meshes of their own, and each method has one cutoff for them and the slab. Atoms count as bonded within 1.22 times the sum of their covalent radii plus 0.1 Å, and hollows of different stacking aren't told apart. Wavenumbers are with the slab held still, so by the reduced mass the stretch of a bond to one of its atoms is too low, by up to about half where that atom is much the lighter.", "search": "The learned potential PET-MAD relaxed 112 starts, which were made by docking it at random sites. It then tried 64 changes to the lowest. Another learned potential relaxed 144 more starts. DFT relaxed 5 of the proposed structures.", "known_errors": ["Against 9 binding energies of H, O and small molecules on Ru, Rh and Ir, derived from measurements, the mean absolute error was 0.33 eV (29% of the mean size) in rev-vdW-DF2, 0.49 (43%) in r²SCAN+rVV10, 0.33 (29%) in optB88-vdW and 0.29 (25%) in RPBE. In rev-vdW-DF2, all of them were too strong. RPBE's error is mostly that of NH₃ and two alkanes, which it binds too weakly or not at all. In rev-vdW-DF2, 7 differences between them of over 0.2 eV (0.61 on average) were 25% off, and 100% had the right sign. So rev-vdW-DF2 missed our pass mark (0.2 eV and 25%, with differences under 50% off and 85% right in sign). Trends between faces are barely tested. No measured case had a halogen, a precursor or a large ligand, or was on Mo or a compound.", "In all 26 whole reactions that were checked against tabulated enthalpies (of metal halides, carbonyls and RuO₄), all four methods put the way from the gaseous precursor to the film too far uphill, by a mean 1.6 to 1.9 eV a molecule (47% to 57% of the mean size). Their spread doesn't show this error, and how it's shared among the steps is unknown.", "A random 75 early fragments were searched again, about three times as hard and from another seed. In rev-vdW-DF2 that found a state over 0.1 eV lower (3% of a mean formation energy) in 6 of them, by at most 0.8 eV. The larger ones among them had had about 50 to 65 starts on PET-MAD, where later ones have 112."], "first_starts_that_became_something_else_on_PET-MAD": {"Al(CH3)I* + I*": 6, "Al(CH3)* + 2 I*": 1}, "adsorption_energy_eV": {"reaction": "Al(CH3)I2(g) → Al(CH3)I2*", "rev-vdW-DF2": -2.2, "r²SCAN+rVV10": -2.31, "optB88-vdW": -2.17, "RPBE": -1.2, "range": "1.11 eV, 56% of their mean size (0.14 eV without RPBE)", "signs": "agree"}, "formation_energy_eV": {"reaction": "Al(solid) + CH4(g) + 2 HI(g) → Al(CH3)I2* + 1.5 H2(g)", "rev-vdW-DF2": -3.49, "r²SCAN+rVV10": -3.63, "optB88-vdW": -3.68, "RPBE": -2.43, "range": "1.25 eV, 38% of their mean size (0.19 eV without RPBE)", "signs": "agree"}, "desorption": {"about": "Whole, by detailed balance with an ideal gas, assuming that every collision sticks with no barrier, on 15 sites a nm². It may react sooner. The adsorbate's atoms vibrate harmonically on a rigid slab, with imaginary modes and those under 50 cm⁻¹ raised to that, which understates the entropy of what is loosely bound.", "°C": [200, 300, 400], "rev-vdW-DF2_zero_point_change_on_adsorbing_eV": 0.01, "free_energy_of_adsorption_at_10_Pa_eV": {"rev-vdW-DF2": [-0.8, -0.52, -0.25], "r²SCAN+rVV10": [-0.91, -0.63, -0.36], "optB88-vdW": [-0.78, -0.5, -0.22], "RPBE": [0.2, 0.48, 0.75]}, "log10_rate_constant_per_s": {"rev-vdW-DF2": [-4.9, -1.0, 1.7], "r²SCAN+rVV10": [-6.0, -1.9, 0.9], "optB88-vdW": [-4.6, -0.7, 1.9], "RPBE": [5.8, 7.8, 9.2], "range": [11.8, 9.7, 8.3], "range_without_RPBE": [1.4, 1.2, 1.0]}}, "in_rev-vdW-DF2": {"bonded": "Al to 4 Al and 1 Ta; I to 1 Al (×2)", "bonds_to_the_slab_Å": {"Al1–Ta(s)": [2.78], "Al1–Al(s)": [2.94, 2.98, 3.07, 3.12], "I6–Al(s)": [2.75], "I7–Al(s)": [2.75]}, "own_bonds_Å": {"Al1–C2": 1.99, "C2–H3": 1.1, "C2–H4": 1.1, "C2–H5": 1.1, "Al1–I6": 2.85, "Al1–I7": 2.83}, "bader_charge_e": -0.81, "bader_charges_e": {"Al1": 1.36, "C2": -0.71, "H3": 0.01, "H4": -0.01, "H5": -0.01, "I6": -0.72, "I7": -0.72}, "work_function_eV": {"clean": 4.01, "with_it": 4.36}, "d_band_centre_of_the_bonded_atoms_when_clean_eV": 0.47, "largest_move_of_a_slab_atom_Å": 0.12, "wavenumbers_cm-1": "13 27 41 59 90 94 114 131 145 173 207 217 586 636 653 1166 1382 1391 2912 2986 3001", "poses_and_their_eV_above_it_on_the_structures_mesh": [["Al to 4 Al and 1 Ta; I to 1 Al (×2)", 0.0], ["Al to 4 Al and 1 Ta; I to 1 Al (×2)", 0.14]], "structure_Å": "Al1 0.00 0.00 1.57; C2 -1.50 0.35 2.83; H3 -1.24 -0.03 3.83; H4 -1.71 1.42 2.93; H5 -2.43 -0.15 2.50; I6 1.02 -2.37 2.78; I7 1.84 1.75 2.82; Ta(s) 0.22 -0.04 -1.20; Al(s) 1.64 -2.21 0.10; Al(s) -1.16 2.14 -0.07; Al(s) -1.17 -2.20 -0.05; Al(s) 1.63 2.15 0.11"}, "run_times": ["a search for a fragment's poses with the learned potential PET-MAD (91 atoms): 648 s on 16 vCPUs (Intel Xeon).", "relaxations with a learned potential, and not DFT (91 atoms): 19 s on one shared H100.", "rev-vdW-DF2 relaxation of a slab, 6 runs (84 to 91 atoms): 35 to 158 s each on 16 vCPUs (AMD EPYC, Intel Xeon).", "rev-vdW-DF2 single point on a slab, with a search for lower electronic states, 3 runs (84 to 91 atoms): 18 to 285 s each on 16 vCPUs (AMD EPYC).", "r²SCAN+rVV10 single point on a slab, with a search for lower electronic states, 2 runs (84 to 91 atoms): 109 to 126 s each on 16 vCPUs (AMD EPYC).", "optB88-vdW single point on a slab, with a search for lower electronic states, 2 runs (84 to 91 atoms): 29 to 45 s each on 16 vCPUs (AMD EPYC).", "RPBE single point on a slab, with a search for lower electronic states, 2 runs (84 to 91 atoms): 28 to 43 s each on 16 vCPUs (AMD EPYC).", "rev-vdW-DF2 force constants of an adsorbate by finite differences in the DFT code, 2 runs (91 atoms): 205 to 358 s each on 16 vCPUs (AMD EPYC)."]}